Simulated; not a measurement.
{"material": "amorphous WO₃", "defect": "Ta in place of W", "method": "These results are calculated by density functional theory, in the hybrid HSE06 unless a key names another functional. The film is modelled by 6 periodic cells, with no surface, which were chosen from 7 for a low energy and a wide gap. First the learned potential PET-MAD-S 1.6 quenched them from the melt at about 70 K/ps, with springs to keep hot anions from pairing. r²SCAN then aged each by keeping whichever of over 100 local disturbances lowered it, and r²SCAN+rVV10 relaxed it to zero stress. Plain r²SCAN then relaxed its atoms once more. Each site is a random W atom of a cell. The film only relaxes about the defect, and isn't melted or annealed with it, so an impurity that was there during growth may be bonded otherwise. Our plane-wave PAW DFT code relaxed each charge at fixed volume and spin, first in r²SCAN (500 eV) from distorted starts and from the neighbouring charges' structures, and then in HSE06 (450 eV) from the best of those, at Γ. Spin–orbit coupling and zero-point motion are left out. Charged cells have Kumagai and Oba's correction, and vertical levels that of Gake et al., both in our own code, with the film's dielectric constants from perturbation theory in r²SCAN, at Γ in one to three of its cells.", "known_error": "In our tests, mostly on vacancies, H and main-group guests in oxides and nitrides, a site's thermodynamic level in HSE06 moved by 0.05 eV in VASP at the same structures (root mean square), by 0.2 in a cell four times as large, and by 0.2 with 60% more starts, which moved a mean of six sites by 0.1. Most hardly moved, and a few by 1 eV or more. Those starts moved HSE06's vertical levels by 0.4 eV, and formation energies in both HSE06 and r²SCAN by 0.2, apart from two sites in Si₃N₄. Where we compared them, HSE06's gaps of such cells lay from about 1.5 eV under measured ones (SiO₂ and AlN) to about 1 over (Nb₂O₅), so whether a level near an edge is in a real film's gap isn't settled.", "check_against_measurements": "In HSE06, eleven vertical levels in amorphous oxides were 0.9 eV from measured absorption, photoemission and detrapping energies (root mean square), which misses our bar of 0.6, though an absorption also has the attraction that these leave out. The error in a change was 1.2 eV, against 2.1 for predicting none. HSE06's thermodynamic levels in two silicate glasses failed against redox potentials in melts: under 80% of pairs were in order, and changes were worse than predicting none. A melt compensates each charge and these cells don't, and the errors follow the defect's charge, by about 1 eV for each unit.", "warnings": [], "definitions": "A level is the Fermi level at which two relaxed charges are equal in energy, whatever barrier lies between them. A vertical level keeps the atoms of its first charge, and has no attraction between electron and hole. Each method's edges are its own highest filled and lowest empty levels of the same cell with nothing added. They can be tail states, and they and the film's own traps can lie on the miscoordinated atoms that a fast quench leaves. U is the level at which a charge gains an electron less that at which it loses one. It is given only at sites where every carrier is on or beside the defect, and the spin on the Ta changes in both steps with no bond between anions made or broken, so its mean needn't be the difference of the mean levels. A carrier counts as spread if under about half of it lies in a sphere of 15 atoms' volume. So small a cell can't hold a shallow, hydrogen-like state. A state with no unpaired electron is spin-restricted. Each method has its own state of each charge, which is the lowest that it found, except that one with a spread carrier has to be 0.7 eV lower to count, and one with a carrier trapped elsewhere 0.5 eV. Charges that weren't tried can be lower, as the film itself can trap further carriers. A bond is any contact within 0.45 Å of the covalent radii's sum that no third atom bridges at over 80°. Formation energies have the Fermi level at the method's own valence edge, and exchange atoms with bcc Ta and bcc W. They leave out what the glass itself gained, where undoing the defect shows a gain. If the Ta held all the change, its formal valence would be the charge plus 6.", "charges_tried": ["0", "−1", "−2", "−3"], "sites": 6, "levels": [{"charges": "0/−1", "above_valence_edge_in_hse06_ev": {"mean": 1.11, "standard_deviation": 0.27, "sites": 6}, "below_conduction_edge_in_hse06_ev": {"mean": 2.66, "standard_deviation": 0.27, "sites": 6}, "above_valence_edge_by_site_in_hse06_ev": [1.03, 1.08, 0.77, 1.52, 1.3, 0.96], "above_valence_edge_in_r2scan_ev": {"mean": 0.41, "standard_deviation": 0.2, "sites": 6}, "notes_on_hse06": ["At all 6 sites the spin changes on the atoms beside the Ta, and hardly on the Ta itself."]}, {"charges": "−1/−2", "above_valence_edge_in_hse06_ev": {"mean": 3.48, "standard_deviation": 0.3, "sites": 6}, "below_conduction_edge_in_hse06_ev": {"mean": 0.29, "standard_deviation": 0.17, "sites": 6}, "above_valence_edge_by_site_in_hse06_ev": [3.78, 3.64, 3.15, 3.68, 3.06, 3.56], "above_valence_edge_in_r2scan_ev": {"mean": 2.7, "standard_deviation": 0.27, "sites": 6}, "notes_on_hse06": ["At all 6 sites a carrier lies mainly on the film's atoms beyond the defect's first neighbours at charge −2, in a trap that the film has anyway or that the defect made."]}, {"charges": "−2/−3", "above_valence_edge_in_hse06_ev": {"mean": 3.7, "standard_deviation": 0.18, "sites": 6}, "below_conduction_edge_in_hse06_ev": {"mean": 0.06, "standard_deviation": 0.13, "sites": 6}, "above_valence_edge_by_site_in_hse06_ev": [3.94, 3.68, 3.63, 3.82, 3.41, 3.75], "above_valence_edge_in_r2scan_ev": {"mean": 2.95, "standard_deviation": 0.2, "sites": 6}, "notes_on_hse06": ["At all 6 sites a carrier lies mainly on the film's atoms beyond the defect's first neighbours at charge −2 and −3, in a trap that the film has anyway or that the defect made.", "At 2 of the 6 sites it lies above the conduction edge, so charge −3 is at best metastable."]}], "vertical_levels": [{"from_charge": "0", "to_charge": "−1", "above_valence_edge_in_hse06_ev": {"mean": 3.03, "standard_deviation": 0.26, "sites": 6}, "below_conduction_edge_in_hse06_ev": {"mean": 0.74, "standard_deviation": 0.27, "sites": 6}, "above_valence_edge_by_site_in_hse06_ev": [2.91, 3.07, 2.72, 3.39, 3.26, 2.82]}, {"from_charge": "−1", "to_charge": "0", "above_valence_edge_in_hse06_ev": {"mean": -0.05, "standard_deviation": 0.0, "sites": 2}, "below_conduction_edge_in_hse06_ev": {"mean": 3.77, "standard_deviation": 0.19, "sites": 2}, "above_valence_edge_by_site_in_hse06_ev": [null, null, null, -0.05, -0.05, null], "notes_on_hse06": ["At 4 of the 6 sites there is no value, as a carrier lay away from the defect, the orbital nearest the gap wasn't the defect's, the changed state wasn't found on it, or a calculation failed. The mean leaves such sites out.", "At 2 of the 6 sites it lies within the valence band."]}], "states_in_hse06": [{"charge": "0", "sites_by_where_its_carriers_lie": {"on or beside the defect": 6}, "sites_where_it_is_the_lowest_of_the_charges_tried_somewhere_in_the_gap": 6, "sites_by_unpaired_electrons": {"1": 6}, "sites_by_element_with_most_spin": {"O": 6}, "spin_on_the_added_Ta_where_the_state_has_unpaired_electrons": {"mean": -0.03, "standard_deviation": 0.03, "sites": 6}, "bonds_of_the_added_Ta": {"O": {"mean_number": 5.8, "mean_length_angstrom": 1.97}}, "formation_energy_in_r2scan_ev": {"mean": -0.4, "standard_deviation": 0.16, "sites": 6}}, {"charge": "−1", "sites_where_it_is_the_lowest_of_the_charges_tried_somewhere_in_the_gap": 6, "sites_by_unpaired_electrons": {"0": 6}, "bonds_of_the_added_Ta": {"O": {"mean_number": 5.8, "mean_length_angstrom": 2.0}}, "formation_energy_in_r2scan_ev": {"mean": 0.01, "standard_deviation": 0.24, "sites": 6}}, {"charge": "−2", "sites_by_where_its_carriers_lie": {"some trapped elsewhere in the film": 6}, "sites_where_it_is_the_lowest_of_the_charges_tried_somewhere_in_the_gap": 6, "sites_by_unpaired_electrons": {"1": 6}, "sites_by_element_with_most_spin": {"W": 6}, "spin_on_the_added_Ta_where_the_state_has_unpaired_electrons": {"mean": 0.0, "standard_deviation": 0.01, "sites": 6}, "bonds_of_the_added_Ta": {"O": {"mean_number": 5.8, "mean_length_angstrom": 2.0}}, "formation_energy_in_r2scan_ev": {"mean": 2.71, "standard_deviation": 0.36, "sites": 6}}, {"charge": "−3", "sites_by_where_its_carriers_lie": {"some trapped elsewhere in the film": 6}, "sites_where_it_is_the_lowest_of_the_charges_tried_somewhere_in_the_gap": 4, "sites_by_unpaired_electrons": {"2": 6}, "sites_by_element_with_most_spin": {"W": 6}, "spin_on_the_added_Ta_where_the_state_has_unpaired_electrons": {"mean": 0.0, "standard_deviation": 0.01, "sites": 6}, "bonds_of_the_added_Ta": {"O": {"mean_number": 5.8, "mean_length_angstrom": 2.0}}, "formation_energy_in_r2scan_ev": {"mean": 5.66, "standard_deviation": 0.54, "sites": 6}}], "film": {"cells": 6, "atoms_in_a_cell": {"O": 81, "W": 27}, "atoms_of_all_its_cells_by_number_of_bonds_in_r2scan": {"O": {"1": 110, "2": 355, "3": 20, "4": 1}, "W": {"4": 9, "5": 70, "6": 83}}, "density_in_r2scan_rvv10_g_per_cm3": 5.28, "static_dielectric_constant_in_r2scan": 15.91, "electronic_dielectric_constant_in_r2scan": 3.56, "gap_in_hse06_ev": 3.77, "gap_in_r2scan_ev": 2.71, "cells_found_to_trap_one_hole_stably_with_nothing_added_in_hse06": "6 of 6", "level_of_that_hole_above_valence_edge_in_hse06_ev": {"mean": 0.99, "standard_deviation": 0.1, "sites": 6}, "cells_found_to_trap_one_electron_stably_with_nothing_added_in_hse06": "6 of 6", "level_of_that_electron_above_valence_edge_in_hse06_ev": {"mean": 3.38, "standard_deviation": 0.18, "sites": 6}}, "run_times": ["a batch of r²SCAN relaxations in our DFT code, 97 runs (108 atoms): 14 to 836 s each on 16 vCPUs (AMD EPYC, Intel Xeon).", "a batch of HSE06 relaxations in our DFT code, 42 runs (108 atoms): 59 to 1,381 s each on 16 vCPUs (AMD EPYC).", "a batch of HSE06 single points in our DFT code, 6 runs (108 atoms): 53 to 5,839 s each on 16 vCPUs (AMD EPYC)."]}